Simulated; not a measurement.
{"material": "amorphous Zn₅₂Ga₂₄Al₁₇Zr₇ oxide", "family": "amorphous oxide semiconductors", "design": {"base": "Zn", "second": "Al", "second_percent": 17, "third": "Ga", "third_percent": 24, "fourth": "Zr", "fourth_percent": 7}, "nominal_atomic_percent": {"Al": 7.47, "Ga": 10.55, "O": 56.04, "Zn": 22.86, "Zr": 3.08}, "method": "One cell of this glass, which learned potentials quenched from the melt and DFT then relaxed. One cell's values scatter about the glass's. Springs kept the hot anions from pairing. So fast a quench leaves more disorder than a real glass has, and the composition may really crystallise or unmix. VASP then calculated the cells in r²SCAN+rVV10 at one k-point, without spin. A learned potential proposes how the ions follow a strain or a field, and directions in which it slides are pinned. That can leave one cell's modulus a fifth too high. The moduli are Voigt's averages, an upper bound. Neighbours are counted within 1.32 times the cation's usual distance to its three nearest anions, and their means are over the cations. The mean bond length averages each kind of bond's median. The formation energy is from the elements' crystals and molecules, with no correction. The electrons' responses are plain r²SCAN's. The spectrum is of independent electrons on a finer mesh, with the empty bands raised by HSE06's shift. Tauc's line is fitted where α is 30,000 to 200,000 per cm, and no gap is given where it ends well below the cells' lowest transitions. The index is at 633 nm, from ε∞ in a finite field, with that spectrum's dispersion.", "check_against_measurements": {"summary": "Against measurements on dense films and bulk glasses of oxides and oxynitrides, this method's mean error, and its root-mean-square error in a change, were: density 1% low and 5% (45 cases); Young's modulus 18% low and 21% (29 cases); index 1% high and 3% (34 cases); dielectric constant κ 3% low and 37% (76 cases); Tauc gap 13% low and 23% (31 cases, and 1 with no value). Over amorphous materials of all sorts, they were 1% high and 2% for 50 bond lengths, and 1% high and 13% for 53 coordination numbers. No formation energy or thermal conductivity was compared.", "properties": {"density": {"bar": "met", "least_change_taken_as_resolved": "12%"}, "Young's modulus": {"bar": "missed, with an error in a change of 21% (23% among films), against a bar of 11% and 64% for predicting no change", "least_change_taken_as_resolved": "26%"}, "refractive index": {"bar": "missed, with an error in a change of 4.1% among films, against a bar of 3.5% and 19% for predicting no change", "least_change_taken_as_resolved": "7%"}, "dielectric constant κ": {"bar": "missed, with an error in a change of 37% (45% among films), against a bar of 15% and 90% for predicting no change", "least_change_taken_as_resolved": "57%"}, "mean bond length": {"bar": "missed, with an error in a change of 2.7% among films, against a bar of 2% and 22% for predicting no change", "least_change_taken_as_resolved": "4%"}, "mean coordination number": {"bar": "missed, with an error in a change of 13% (15% among films), against a bar of 10% and 69% for predicting no change", "least_change_taken_as_resolved": "17%"}}}, "atoms_in_the_cell": {"Al": 8, "Ga": 10, "O": 55, "Zn": 22, "Zr": 3}, "density_g_per_cm3": 4.754, "youngs_modulus_gpa": 98.593, "mean_coordination": 4.302, "mean_bond_length_angstrom": 1.921, "formation_energy_ev_per_atom": -2.183, "static_dielectric_constant": 9.978, "refractive_index": 1.872, "bulk_modulus_gpa": 87.071, "shear_modulus_gpa": 37.594, "electronic_dielectric_constant": 3.401, "hse06_gap_between_levels_at_gamma_ev": 3.719, "failures": [], "structure_from_the_learned_potential": {"cubic_cell_side_angstrom": 10.762, "positions_angstrom": {"Al": [[7.512, 7.242, 9.676], [4.078, 5.339, 8.785], [10.518, 7.599, 10.03], [0.114, 7.401, 5.275], [6.799, 4.036, 2.58], [3.016, 10.211, 0.948], [0.618, 10.546, 9.379], [3.791, 4.991, 3.049]], "Ga": [[4.384, 1.454, 5.927], [4.543, 9.06, 5.901], [9.668, 4.229, 5.789], [1.038, 5.663, 7.744], [0.132, 0.773, 1.316], [4.715, 7.185, 0.554], [1.92, 0.531, 6.919], [7.379, 3.016, 7.07], [9.158, 3.138, 3.086], [8.527, 10.094, 9.663]], "O": [[7.471, 8.818, 10.505], [4.337, 3.849, 9.685], [9.644, 8.622, 5.621], [2.867, 2.195, 6.598], [5.841, 7.667, 1.941], [3.078, 4.95, 4.674], [5.262, 5.488, 7.432], [4.226, 9.121, 0.12], [3.497, 6.488, 10.045], [2.834, 9.768, 2.626], [1.505, 1.599, 2.382], [7.884, 10.364, 7.921], [3.359, 3.608, 2.132], [6.78, 10.432, 2.397], [5.552, 5.04, 3.237], [10.586, 10.221, 2.563], [10.202, 9.141, 9.251], [6.165, 1.765, 6.378], [1.035, 7.93, 3.905], [0.689, 4.929, 1.222], [4.725, 1.417, 4.086], [8.937, 8.001, 2.783], [9.118, 2.398, 6.847], [7.146, 0.637, 10.321], [4.56, 0.688, 8.681], [10.245, 3.001, 4.493], [8.426, 0.134, 4.958], [0.712, 1.149, 8.235], [9.587, 2.205, 1.584], [2.022, 9.868, 8.362], [9.033, 6.677, 10.36], [3.403, 6.473, 2.059], [1.502, 10.72, 0.163], [0.58, 6.184, 9.362], [6.926, 3.451, 0.902], [7.347, 2.536, 3.449], [4.18, 7.61, 4.802], [7.168, 7.239, 5.114], [6.159, 9.799, 5.476], [1.08, 7.179, 6.705], [7.87, 4.557, 6.227], [0.86, 7.842, 0.593], [6.136, 6.274, 10.192], [0.818, 0.284, 5.442], [9.608, 3.495, 9.731], [4.263, 8.296, 7.565], [4.116, 0.905, 0.851], [0.408, 4.14, 6.946], [9.813, 0.613, 10.362], [7.629, 7.563, 7.917], [7.048, 2.9, 8.886], [8.383, 4.813, 2.792], [3.483, 10.549, 6.001], [2.784, 5.203, 7.568], [10.023, 5.897, 5.043]], "Zn": [[9.332, 9.608, 3.868], [10.463, 2.714, 8.239], [1.437, 3.431, 1.92], [6.412, 0.84, 8.33], [6.171, 4.316, 10.081], [10.09, 5.048, 10.689], [0.084, 8.197, 2.229], [4.03, 9.65, 8.972], [3.599, 1.77, 2.565], [6.903, 6.133, 6.754], [5.813, 7.032, 3.726], [8.557, 6.418, 3.871], [9.944, 1.233, 5.562], [7.483, 8.603, 1.708], [1.995, 6.204, 0.546], [2.231, 3.841, 5.97], [1.49, 10.653, 3.711], [4.162, 2.034, 9.974], [2.345, 8.207, 7.537], [4.021, 5.989, 6.03], [2.874, 7.929, 3.299], [5.798, 10.545, 0.697]], "Zr": [[6.66, 0.688, 4.065], [8.304, 2.299, 10.643], [7.854, 8.983, 6.401]]}}, "structure_relaxed_by_dft": {"cubic_cell_side_angstrom": 10.698, "positions_angstrom": {"Al": [[7.404, 7.221, 9.623], [4.07, 5.305, 8.649], [10.387, 7.517, 9.94], [0.258, 7.428, 5.369], [6.782, 4.039, 2.629], [3.005, 10.179, 0.919], [0.622, 10.4, 9.323], [3.758, 4.965, 2.931]], "Ga": [[4.318, 1.412, 5.941], [4.492, 8.926, 5.919], [9.622, 4.206, 5.771], [1.039, 5.622, 7.624], [0.126, 0.776, 1.308], [4.637, 7.223, 0.496], [1.872, 0.373, 6.863], [7.288, 3.067, 7.01], [9.13, 3.128, 3.093], [8.443, 10.045, 9.597]], "O": [[7.377, 8.787, 10.465], [4.262, 3.927, 9.707], [9.64, 8.575, 5.662], [2.74, 2.117, 6.504], [5.785, 7.665, 1.909], [2.972, 4.876, 4.521], [5.246, 5.391, 7.303], [4.194, 9.1, 0.066], [3.343, 6.604, 9.728], [2.874, 9.707, 2.589], [1.51, 1.589, 2.405], [7.806, 10.346, 7.866], [3.357, 3.592, 1.983], [6.768, 10.38, 2.376], [5.5, 5.037, 3.223], [10.537, 10.14, 2.532], [10.089, 9.059, 9.178], [6.114, 1.78, 6.322], [1.072, 7.901, 3.902], [0.665, 4.912, 1.225], [4.675, 1.414, 4.079], [8.92, 7.949, 2.796], [9.024, 2.405, 6.805], [7.05, 0.67, 10.231], [4.474, 0.856, 8.538], [10.255, 2.988, 4.479], [8.36, 0.102, 4.961], [0.657, 1.027, 8.151], [9.546, 2.217, 1.575], [2.027, 9.681, 8.366], [8.904, 6.604, 10.312], [3.383, 6.441, 1.898], [1.489, 10.681, 0.16], [0.517, 6.108, 9.26], [6.914, 3.472, 0.944], [7.324, 2.532, 3.477], [4.161, 7.502, 4.769], [7.156, 7.247, 5.073], [6.085, 9.742, 5.441], [1.297, 7.232, 6.762], [7.817, 4.576, 6.123], [0.83, 7.794, 0.535], [5.979, 6.282, 10.09], [0.759, 0.196, 5.383], [9.571, 3.435, 9.663], [4.422, 8.263, 7.626], [4.105, 0.92, 0.826], [0.413, 4.058, 6.917], [9.72, 0.598, 10.319], [7.595, 7.537, 7.886], [6.989, 2.966, 8.843], [8.365, 4.818, 2.841], [3.441, 10.421, 5.955], [2.78, 5.085, 7.454], [10.083, 5.909, 5.136]], "Zn": [[9.369, 9.544, 3.907], [10.422, 2.636, 8.18], [1.408, 3.416, 1.944], [6.358, 0.907, 8.271], [6.12, 4.315, 10.083], [9.987, 4.99, 10.636], [0.114, 8.124, 2.214], [4.057, 9.745, 8.843], [3.585, 1.78, 2.558], [6.867, 6.146, 6.705], [5.816, 7.024, 3.692], [8.608, 6.4, 3.944], [9.874, 1.218, 5.558], [7.47, 8.55, 1.74], [1.943, 6.146, 0.444], [2.126, 3.734, 5.801], [1.515, 10.559, 3.686], [4.107, 2.099, 9.953], [2.558, 7.806, 8.174], [3.945, 5.858, 5.908], [2.894, 7.875, 3.26], [5.772, 10.453, 0.702]], "Zr": [[6.595, 0.672, 4.065], [8.246, 2.288, 10.587], [7.809, 8.966, 6.357]]}}, "run_times": ["melt and quench on the learned potential PET-MAD-S 1.6 (with VASP's single points, to correct its pressure), 6 runs (98 to 100 atoms): 2,153 to 3,814 s each on 16 vCPUs (AMD EPYC).", "r²SCAN+rVV10 relaxation in VASP, 6 runs (98 to 100 atoms): 590 to 2,438 s each on 16 vCPUs (AMD EPYC).", "r²SCAN response to a field in VASP, 4 runs (98 to 100 atoms): 1,212 to 4,156 s each on 16 vCPUs (AMD EPYC, Intel Xeon).", "r²SCAN+rVV10 force constants in VASP, 4 runs (98 to 100 atoms): 967 to 2,176 s each on 16 vCPUs (AMD EPYC, Intel Xeon).", "r²SCAN+rVV10 elastic constants in VASP, 6 runs (98 to 100 atoms): 1,496 to 3,216 s each on 16 vCPUs (AMD EPYC).", "HSE06 levels in VASP, 4 runs (98 to 100 atoms): 226 to 370 s each on 16 vCPUs (AMD EPYC).", "r²SCAN optical spectrum in VASP, 4 runs (98 to 100 atoms): 1,317 to 1,960 s each on 16 vCPUs (AMD EPYC)."]}